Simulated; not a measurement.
{"material": "amorphous Hf₀.₈Al₀.₂O₁.₉ on 4H-SiC", "family": "amorphous insulators on GaN and silicon carbide", "design": {"channel": "4H-SiC", "host": "Hf", "guest": "Al", "share": 0.2, "nitrogen": 0}, "what": "one cell of amorphous Hf₀.₈Al₀.₂O₁.₉", "formula": "Al8Hf32O76", "method": "Quenched from the melt with the learned potential PET-MAD, which also gave the vibrations, and relaxed with its cell in r²SCAN (our DFT code). The gap with vibrations is from one snapshot, so its difference from the gap at rest is noisy. A gap is at Γ. It passes over one filled level for every 20 anions, and up to as many empty ones that are spread over fewer than ten atoms. The optical permittivity is from r²SCAN in VASP.", "check_against_measurements": {"summary": "Barriers for holes were compared with 18 photoemission values from three groups, mostly of simple oxides on GaN. A change of insulator within one group's values was 0.63 eV off, against 1.03 eV for predicting no change, but among the metal oxides alone it was hardly better than predicting no change. Barriers for electrons failed the same check (1.6 eV off, no better than no change), and oxynitrides, the interface's own dipole and the other properties are unchecked.", "properties": {"barrier for holes": {"bar": "missed, with an error in a change of 0.63 eV, where 0.5 was allowed and predicting no change gives 1.03", "least_change_taken_as_resolved": "0.65 eV"}}, "failed": {"barrier for electrons": "an error in a change of 1.63 eV, against a bar of 0.50 and 1.60 for predicting no change"}}, "known_limit": "Against 12 measured cases on GaN and SiC, ten of this method's conduction edges were within about 0.8 eV, as often high as low. MgO's was about 3 eV too low, and that of an oxide of Al and Ti 1.5 eV too high. So a change in the barrier for electrons between insulators was no better than predicting none.", "caveats": ["By our own rule, a cell is partly crystallised if its cations' strongest Bragg peak is over half a perfect crystal's. Glassy ones have 0.15 to 0.4 of it, and some lie between.", "The hybrid's gaps of these glasses can miss those of real films by about 2 eV either way. Silica's is 9.9 eV against a measured 8.9 (Afanas'ev and Stesmans, 2000), and MgO's barriers on GaN are 2.3 eV for holes and 0.1 for electrons, against a measured 1.2 and 2.8 (Supardan and colleagues, 2019)."], "quench_ps": 13.8, "partly_crystallised": false, "density_g_cm3": 7.997, "optical_permittivity_zz": 3.853, "gap_ev": {"r2scan": 4.643, "hse06": 5.745, "dielectric_dependent_pbe0": 6.592, "dielectric_dependent_pbe0_with_vibrations": 6.288}, "cations": {"Al": {"anions_around": 4.375, "median_bond_angstrom": 1.781}, "Hf": {"anions_around": 6.188, "median_bond_angstrom": 2.1}}, "largest_force_left_ev_angstrom": 0.053, "structure_from_learned_potential": {"lattice_angstrom": [[11.426, 0.0, 0.0], [0.0, 11.426, 0.0], [0.0, 0.0, 11.426]], "sites_fractional": [["O", 0.5649, 0.1254, 0.2133], ["O", 0.3854, 0.8643, 0.7424], ["O", 0.1839, 0.7209, 0.5774], ["O", 0.3489, 0.6294, 0.714], ["O", 0.9679, 0.3404, 0.5919], ["O", 0.2033, 0.8465, 0.3462], ["O", 0.2623, 0.7257, 0.9251], ["Hf", 0.9846, 0.5945, 0.8392], ["O", 0.5761, 0.5792, 0.2931], ["O", 0.9397, 0.4207, 0.3627], ["O", 0.0211, 0.0989, 0.7031], ["O", 0.8145, 0.9683, 0.4025], ["O", 0.157, 0.3055, 0.4556], ["O", 0.2785, 0.908, 0.1328], ["Hf", 0.8533, 0.291, 0.2906], ["O", 0.2074, 0.4895, 0.5962], ["Hf", 0.5038, 0.7186, 0.693], ["Hf", 0.2999, 0.385, 0.3729], ["O", 0.8038, 0.5909, 0.8132], ["O", 0.89, 0.9825, 0.8562], ["O", 0.8269, 0.8578, 0.0214], ["Hf", 0.6564, 0.8847, 0.9839], ["Hf", 0.9697, 0.0196, 0.332], ["Hf", 0.4569, 0.0063, 0.8192], ["Hf", 0.6222, 0.7483, 0.2544], ["O", 0.9207, 0.1741, 0.4298], ["Hf", 0.7377, 0.8455, 0.5116], ["O", 0.7804, 0.6704, 0.1835], ["O", 0.5926, 0.8508, 0.3967], ["Al", 0.197, 0.0349, 0.1114], ["Hf", 0.7627, 0.1161, 0.5148], ["Hf", 0.5293, 0.1873, 0.3774], ["O", 0.5622, 0.3176, 0.5237], ["O", 0.5901, 0.8587, 0.6204], ["O", 0.4301, 0.3842, 0.7222], ["O", 0.4397, 0.8015, 0.2335], ["Al", 0.1242, 0.5498, 0.2165], ["O", 0.6003, 0.6047, 0.5972], ["O", 0.181, 0.2568, 0.7212], ["O", 0.4343, 0.5653, 0.0545], ["Hf", 0.9712, 0.9295, 0.7087], ["O", 0.3894, 0.5156, 0.4652], ["Al", 0.1729, 0.8564, 0.4956], ["O", 0.229, 0.6543, 0.1675], ["O", 0.0007, 0.6851, 0.9831], ["Al", 0.9943, 0.706, 0.5875], ["O", 0.7471, 0.4943, 0.4677], ["O", 0.3119, 0.4097, 0.9291], ["O", 0.6419, 0.923, 0.1721], ["Hf", 0.4644, 0.9082, 0.4981], ["Hf", 0.0515, 0.466, 0.5016], ["Hf", 0.9246, 0.7469, 0.1212], ["Al", 0.2834, 0.7859, 0.2271], ["O", 0.5909, 0.0657, 0.4951], ["O", 0.1522, 0.5346, 0.8387], ["O", 0.4941, 0.1341, 0.7143], ["O", 0.1211, 0.4731, 0.0796], ["Hf", 0.3359, 0.2846, 0.058], ["O", 0.4907, 0.961, 0.9937], ["O", 0.1287, 0.0773, 0.2447], ["Hf", 0.5663, 0.4838, 0.4508], ["Hf", 0.2528, 0.0683, 0.3764], ["O", 0.569, 0.7198, 0.8553], ["O", 0.2927, 0.3672, 0.2008], ["O", 0.3305, 0.1181, 0.1302], ["O", 0.3498, 0.2127, 0.4075], ["Hf", 0.8453, 0.5763, 0.33], ["Al", 0.3055, 0.6164, 0.5594], ["O", 0.8311, 0.7352, 0.6156], ["O", 0.7602, 0.7212, 0.3887], ["O", 0.169, 0.5062, 0.356], ["O", 0.8513, 0.1012, 0.2056], ["O", 0.6464, 0.5096, 0.9988], ["Hf", 0.0652, 0.2069, 0.5692], ["O", 0.6741, 0.2682, 0.8725], ["Al", 0.5504, 0.6326, 0.9804], ["O", 0.0312, 0.7517, 0.7469], ["Hf", 0.7484, 0.4309, 0.8831], ["O", 0.2895, 0.9622, 0.5232], ["O", 0.6427, 0.9841, 0.8303], ["Hf", 0.918, 0.0196, 0.0345], ["O", 0.9721, 0.6247, 0.4532], ["O", 0.9753, 0.2869, 0.1695], ["O", 0.4063, 0.744, 0.5262], ["O", 0.922, 0.433, 0.9168], ["O", 0.9737, 0.9075, 0.1865], ["Hf", 0.2257, 0.7744, 0.769], ["O", 0.6971, 0.4254, 0.7149], ["O", 0.1515, 0.9381, 0.7728], ["Hf", 0.0231, 0.3266, 0.0172], ["O", 0.6011, 0.7405, 0.0722], ["Hf", 0.4505, 0.9738, 0.1661], ["O", 0.5025, 0.3678, 0.3168], ["O", 0.7405, 0.188, 0.6721], ["O", 0.7312, 0.0624, 0.0193], ["O", 0.3182, 0.0931, 0.8766], ["O", 0.1659, 0.2364, 0.9784], ["Hf", 0.1532, 0.1116, 0.8404], ["Hf", 0.5703, 0.2877, 0.6982], ["Hf", 0.7632, 0.1171, 0.8356], ["Hf", 0.7777, 0.562, 0.6329], ["O", 0.0935, 0.023, 0.9978], ["Al", 0.7007, 0.0678, 0.1736], ["O", 0.5032, 0.3153, 0.074], ["O", 0.9897, 0.6192, 0.2267], ["O", 0.021, 0.8582, 0.54], ["O", 0.7091, 0.2153, 0.3703], ["O", 0.4208, 0.0124, 0.3455], ["O", 0.82, 0.9764, 0.6214], ["Hf", 0.2643, 0.4129, 0.7512], ["Hf", 0.2609, 0.5699, 0.0016], ["O", 0.7417, 0.4111, 0.2179], ["O", 0.9169, 0.1862, 0.9452], ["Hf", 0.5737, 0.4434, 0.161], ["O", 0.9687, 0.5567, 0.6534], ["O", 0.0975, 0.0528, 0.4621]]}, "structure_after_r2scan": {"lattice_angstrom": [[11.313, -0.251, -0.249], [-0.251, 11.444, -0.124], [-0.249, -0.124, 11.469]], "sites_fractional": [["O", 0.5659, 0.1246, 0.2106], ["O", 0.3898, 0.8621, 0.7489], ["O", 0.1866, 0.7178, 0.5845], ["O", 0.3582, 0.6265, 0.7163], ["O", 0.9758, 0.3361, 0.595], ["O", 0.2052, 0.8431, 0.3529], ["O", 0.2843, 0.724, 0.9358], ["Hf", 0.9886, 0.5932, 0.8425], ["O", 0.5737, 0.5805, 0.295], ["O", 0.9324, 0.4233, 0.3659], ["O", 0.0332, 0.0938, 0.7034], ["O", 0.8159, 0.9699, 0.404], ["O", 0.1582, 0.3089, 0.4565], ["O", 0.2676, 0.9024, 0.1395], ["Hf", 0.8484, 0.2926, 0.2869], ["O", 0.2079, 0.4921, 0.5989], ["Hf", 0.5106, 0.7264, 0.6926], ["Hf", 0.2936, 0.3807, 0.3597], ["O", 0.8059, 0.5931, 0.8149], ["O", 0.8855, 0.98, 0.852], ["O", 0.8177, 0.8496, 0.0119], ["Hf", 0.6441, 0.8777, 0.9803], ["Hf", 0.9656, 0.0274, 0.3304], ["Hf", 0.4495, 0.0146, 0.8223], ["Hf", 0.6198, 0.7498, 0.2549], ["O", 0.9242, 0.1783, 0.4255], ["Hf", 0.7439, 0.8459, 0.5133], ["O", 0.7728, 0.6705, 0.1824], ["O", 0.5942, 0.8493, 0.3994], ["Al", 0.1907, 0.0278, 0.1155], ["Hf", 0.7691, 0.1202, 0.5124], ["Hf", 0.5275, 0.189, 0.3732], ["O", 0.5543, 0.3189, 0.5195], ["O", 0.5987, 0.8633, 0.6202], ["O", 0.4387, 0.3836, 0.7284], ["O", 0.4372, 0.8022, 0.2344], ["Al", 0.1161, 0.5502, 0.2135], ["O", 0.6019, 0.6103, 0.5997], ["O", 0.1925, 0.2594, 0.721], ["O", 0.4401, 0.5565, 0.0598], ["Hf", 0.9746, 0.9252, 0.712], ["O", 0.3855, 0.5139, 0.4634], ["Al", 0.1806, 0.851, 0.5031], ["O", 0.2307, 0.6496, 0.1725], ["O", 0.001, 0.6873, 0.9866], ["Al", 0.0024, 0.7049, 0.5919], ["O", 0.7442, 0.5004, 0.4686], ["O", 0.3071, 0.4095, 0.9288], ["O", 0.6392, 0.9221, 0.1722], ["Hf", 0.4719, 0.9138, 0.4977], ["Hf", 0.0507, 0.4647, 0.5025], ["Hf", 0.9165, 0.7461, 0.1185], ["Al", 0.2807, 0.7844, 0.2338], ["O", 0.5939, 0.0699, 0.4921], ["O", 0.1606, 0.548, 0.8376], ["O", 0.4837, 0.1271, 0.7018], ["O", 0.1139, 0.4767, 0.0741], ["Hf", 0.3363, 0.2712, 0.0445], ["O", 0.4818, 0.9578, 0.9935], ["O", 0.1267, 0.0737, 0.2454], ["Hf", 0.5621, 0.4852, 0.4485], ["Hf", 0.2531, 0.0593, 0.3774], ["O", 0.5757, 0.7223, 0.8598], ["O", 0.2892, 0.3568, 0.1873], ["O", 0.3275, 0.1119, 0.1293], ["O", 0.3457, 0.2115, 0.3993], ["Hf", 0.8416, 0.5782, 0.3293], ["Al", 0.3075, 0.6154, 0.5606], ["O", 0.8405, 0.7409, 0.6205], ["O", 0.7656, 0.725, 0.3874], ["O", 0.1638, 0.4995, 0.349], ["O", 0.8474, 0.1055, 0.2067], ["O", 0.6458, 0.5088, 0.9933], ["Hf", 0.0764, 0.2087, 0.5716], ["O", 0.6701, 0.2651, 0.8652], ["Al", 0.5506, 0.6275, 0.9785], ["O", 0.039, 0.751, 0.7548], ["Hf", 0.7444, 0.4322, 0.8782], ["O", 0.2969, 0.9635, 0.5274], ["O", 0.6286, 0.9849, 0.8288], ["Hf", 0.9122, 0.0139, 0.0293], ["O", 0.9775, 0.6261, 0.4553], ["O", 0.9723, 0.2947, 0.1699], ["O", 0.4064, 0.7462, 0.5305], ["O", 0.9203, 0.4294, 0.9106], ["O", 0.9642, 0.9095, 0.1829], ["Hf", 0.2322, 0.7667, 0.7809], ["O", 0.697, 0.4234, 0.7086], ["O", 0.1676, 0.9383, 0.7872], ["Hf", 0.0162, 0.3245, 0.0165], ["O", 0.5903, 0.7393, 0.075], ["Hf", 0.4467, 0.9713, 0.1643], ["O", 0.5009, 0.3673, 0.3113], ["O", 0.7395, 0.1858, 0.6704], ["O", 0.7273, 0.0551, 0.0163], ["O", 0.3323, 0.1257, 0.8905], ["O", 0.1553, 0.2385, 0.974], ["Hf", 0.161, 0.1143, 0.8413], ["Hf", 0.5675, 0.2818, 0.69], ["Hf", 0.7591, 0.1157, 0.8323], ["Hf", 0.7774, 0.5659, 0.6354], ["O", 0.0894, 0.0248, 0.9964], ["Al", 0.6972, 0.0667, 0.167], ["O", 0.505, 0.3103, 0.0687], ["O", 0.9844, 0.6208, 0.2248], ["O", 0.0316, 0.8585, 0.5507], ["O", 0.7089, 0.2245, 0.3769], ["O", 0.4224, 0.0127, 0.345], ["O", 0.8279, 0.9811, 0.6201], ["Hf", 0.2748, 0.4209, 0.752], ["Hf", 0.2633, 0.5675, 0.0079], ["O", 0.7404, 0.4162, 0.2173], ["O", 0.9053, 0.1833, 0.946], ["Hf", 0.5692, 0.4455, 0.1576], ["O", 0.9673, 0.5564, 0.6545], ["O", 0.0991, 0.056, 0.4621]]}, "run_times": ["r²SCAN and HSE06 on the channel's crystal in our DFT code (8 atoms): 8 s on 16 vCPUs (Intel Xeon).", "melt, quench and vibrations of the glass with PET-MAD, 6 runs (116 atoms): 1,861 to 2,797 s each on 4 vCPUs (AMD EPYC).", "r²SCAN relaxation of the glass in our DFT code, 6 runs (116 atoms): 190 to 754 s each on 16 vCPUs (AMD EPYC, Intel Xeon).", "levels of the glass in our DFT code, once with HSE06 and twice with dielectric-dependent PBE0, 6 runs (116 atoms): 586 to 992 s each on 16 vCPUs (AMD EPYC, Intel Xeon).", "melt and quench of the insulator on the channel with PET-MAD, 10 runs (267 atoms): 998 to 1,967 s each on 16 vCPUs (AMD EPYC).", "r²SCAN relaxation of the stack in our DFT code, 10 runs (363 atoms): 202 to 383 s each on 16 vCPUs (AMD EPYC, Intel Xeon)."]}